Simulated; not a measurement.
{"formula": "Sm2BiO2", "space_group": "I4/mmm", "property": "phonon spectrum", "method": {"name": "harmonic phonons by finite displacements in r²SCAN", "program": "Our DFT code for the forces and phonopy 4.13 for the interpolation, with our own scripts for the force constants and sums", "known_error": "In our tests of r²SCAN, 11 of 136 crystals with a measured structure had an imaginary mode, and in 7 crystals whose lowest mode was at 20i to 73i cm⁻¹, VASP's lay within 9 cm⁻¹ of it."}, "notes": ["The force constants are from frozen waves at 10 distinct wavevectors, on a superlattice that is at least 11 Å across. The softest waves were calculated again with more k-points.", "The electrons are smeared by 0.15 eV, which weakens any anomaly that comes from the Fermi surface.", "The zone's boundary is listed only where a wave doubles the cell.", "In a metal an imaginary mode can depend on the functional: in our test on a compound without moments, one of about 70i cm⁻¹ in r²SCAN was a real 75 in PBEsol.", "The k-points can move a metal's low modes far: in our tests a denser mesh raised one by half in one metal, and made a large imaginary one real in another.", "The dispersion's lines are in the reciprocal axes of the conventional cell, and run from Γ up to the wave that doubles the primitive cell. A point with * is interpolated, which is least sure for the lowest branches, and can make a real mode imaginary. A mode with * that lies below the lowest calculated one may be the interpolation's own error.", "A negative frequency is an imaginary one.", "Wavevectors q are in the reciprocal axes of the conventional cell.", "The vibrations are calculated without spin–orbit coupling, which can shift them with such heavy atoms.", "Our tests of these vibrations against measurement had no crystal with a partly filled 4f shell in the core.", "The remaining notes are on the crystal's structure and ground state.", "Sm is calculated as trivalent, with its 4f electrons held in the core, so their moment and levels are left out. Its PAW file is pslibrary's, regenerated with an added f projector that was set by agreement with VASP.", "The ground state's values with spin–orbit coupling are our DFT code's without it, plus the changes that VASP finds in r²SCAN, since our DFT code can't add it with our PAW files that hold 4f electrons in the core."], "caution": "Some of these results are doubtful; see the notes after them.", "structure": {"cell": {"a": 3.95, "c": 13.775}, "sites": [["Sm", "4e", 0, 0, 0.3337], ["Bi", "2a", 0, 0, 0], ["O", "4d", 0, 0.5, 0.25]], "relaxed_in": "r²SCAN", "starting_structure": "a calculated one from the Materials Project"}, "values": {"has_imaginary_modes": true, "most_imaginary_frequency_cm-1": -23, "most_imaginary_at": "q = (1/4, 1/4, 0)", "highest_frequency_cm-1": 583, "optical_frequencies_at_gamma_cm-1": [55, 55, 96, 123, 123, 194, 355, 373, 373, 437, 515, 515], "frequencies_at_zone_boundary_cm-1": {"q = (0, 0, 1)": [32, 32, 44, 44, 62, 79, 124, 124, 191, 358, 375, 375, 490, 515, 515], "q = (1/2, 0, 1/2)": [47, 54, 84, 90, 94, 101, 103, 185, 190, 366, 374, 451, 452, 507, 515], "q = (1/2, 1/2, 0)": [61, 62, 91, 113, 116, 129, 131, 203, 204, 331, 332, 348, 348, 577, 583]}, "dispersion_cm-1": {"(ζ, 0, 0)": {"ζ = 0": [0, 0, 0, 55, 55, 97, 123, 123, 194, 355, 373, 373, 437, 515, 515], "ζ = 1/4*": [28, 33, 44, 78, 88, 91, 117, 156, 187, 352, 408, 408, 441, 495, 528], "ζ = 1/2": [47, 54, 83, 88, 96, 101, 103, 184, 191, 370, 370, 451, 451, 510, 512], "ζ = 3/4*": [20, 36, 65, 74, 75, 96, 117, 161, 183, 356, 403, 435, 437, 493, 526], "ζ = 1": [32, 32, 44, 44, 62, 79, 124, 124, 191, 358, 375, 375, 490, 515, 515]}, "(ζ, ζ, 0)": {"ζ = 0": [0, 0, 0, 55, 55, 97, 123, 123, 194, 355, 373, 373, 437, 515, 515], "ζ = 1/8*": [-11, 29, 34, 57, 81, 93, 128, 138, 189, 350, 371, 420, 435, 497, 530], "ζ = 5/24*": [-25, 28, 51, 72, 90, 107, 132, 157, 188, 343, 367, 398, 467, 503, 547], "ζ = 1/4": [-23, 29, 62, 81, 89, 113, 134, 168, 190, 339, 364, 386, 447, 531, 554], "ζ = 3/8*": [43, 49, 88, 97, 104, 123, 134, 194, 201, 332, 350, 354, 382, 572, 577], "ζ = 1/2": [61, 62, 91, 113, 116, 129, 131, 203, 204, 331, 332, 348, 348, 577, 583]}, "(0, 0, ζ)": {"ζ = 0": [0, 0, 0, 55, 55, 97, 123, 123, 194, 355, 373, 373, 437, 515, 515], "ζ = 1/4*": [10, 10, 21, 54, 54, 95, 123, 123, 194, 356, 373, 373, 448, 515, 515], "ζ = 1/2": [20, 20, 39, 51, 51, 91, 124, 124, 192, 357, 374, 374, 471, 515, 515], "ζ = 3/4*": [28, 28, 47, 47, 54, 84, 124, 124, 191, 358, 375, 375, 486, 515, 515], "ζ = 1": [32, 32, 44, 44, 62, 79, 124, 124, 191, 358, 375, 375, 490, 515, 515]}}, "density_of_states": {"bin_width_cm-1": 40, "percent_of_modes": [8, 12, 20, 8, 11, 1, 0, 0, 9, 9, 5, 4, 4, 6, 3], "percent_imaginary": 0.7}, "mean_frequency_cm-1": null, "zero_point_energy_meV_per_atom": null, "vibrational_entropy_J_per_K_mol_atoms": null, "isochoric_heat_capacity_J_per_K_mol_atoms": null}, "ground_state": {"method": "r²SCAN", "program": "our DFT code", "energy_above_hull_meV_per_atom": 0, "magnetic_order_without_4f_moments": "none"}, "notes_on_the_results": {"notes": ["There are imaginary modes at 2 of the 10 wavevectors that were calculated. The lowest calculated mode is 23i cm⁻¹ at q = (1/4, 1/4, 0). It has 98% of its kinetic energy on Bi, and moves the atoms mostly perpendicular to c. Bi moves furthest. So the crystal, as calculated, would probably distort at 0 K, unless zero-point motion prevents it. Heat can make such a structure stable, which harmonic phonons can't show.", "The sums over the modes don't count as values, since they need every mode to be real. With every imaginary mode, which is 0.7% of all, taken as a real one of the same size, the sums over the zone give a mean frequency of 235 cm⁻¹, a zero-point energy of 43.7 meV per atom, and at 298 K an entropy of 33.1 and a heat capacity of 21.6 J/(K·mol of atoms). The lowest gap in the spectrum runs from 204 to 331 cm⁻¹.", "It's calculated as a metal, without LO–TO splitting, so if the real crystal has a gap, the top of each band of modes may be too low."]}, "run_times": {"this_property": ["Our DFT code, r²SCAN single point, 2 runs (5 atoms): 23 s (1,024 k-points) and 45 s (3,200 k-points) on 4 vCPUs (Intel Xeon).", "Our DFT code, r²SCAN single point, 43 runs: from 30 s (5 atoms, 1,024 k-points) to 10 min (20 atoms, 800 k-points) on 16 vCPUs, summing to 98 min.", "phonopy, phonon spectrum and thermal properties from given force constants (5 atoms): 1 s on 4 vCPUs (AMD EPYC).", "phonopy, phonon density of states from given force constants (5 atoms): 1 s on 4 vCPUs (AMD EPYC).", "phonopy, phonon dispersion from given force constants (5 atoms): 1 s on 4 vCPUs (AMD EPYC).", "Together these used 26 vCPU-hours."]}}